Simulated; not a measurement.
{"guest": "Ga", "face": "ε-TaN(10-11)", "about": "Ga in place of Ta, from the face inwards. That bears on whether it gathers at the face of a growing film of TaN, or is buried in it. The face was cut from the crystal with a = 5.21, c = 2.91 Å, with N outermost.", "method": "Plane-wave PAW DFT in VASP 6.6.1, with its usual datasets at 450 eV. rev-vdW-DF2 made the structures, from the proposals of the learned potential PET-MAD. RPBE, BEEF-vdW and r²SCAN+rVV10 are single points on those, with all lengths scaled to each one's own lattice. The face is an ideal one, in a small cell with no other defect, and energies are electronic unless they say otherwise. The slab is Ta45N45, 11.6 Å thick with its lowest 33 atoms held, in a cell of 0.84 nm² by 25.2 Å. Its k-mesh is 2×2 shifted for structures and 4×4 shifted for energies, which are extrapolated from a Gaussian smearing of 0.2 eV, and have a dipole correction. The slab's runs have no spin, and each state was tested for a magnet from one start in rev-vdW-DF2. Against rev-vdW-DF2's, lengths are +0.8% in RPBE, +0.4% in BEEF-vdW, -0.2% in r²SCAN+rVV10. The guest is counted from GaH3 less 3/2 H2, in the gas, and the atom that it replaces from solid Ta, which needn't be in equilibrium with this compound.", "search": "One Ta atom was replaced in each of 4 of its planes, which belong to 2 unlike sublattices. Energies are compared within each. At each site, PET-MAD relaxed 32 starts up to 1.5 Å off the site, and DFT the lowest one or two that stayed within 2.4 Å of it and left the other atoms on theirs. Any structure in which whole planes of the film had slid was set aside, even if lower, since these values are for the unfaulted film. The guest may be lower between the atoms, on top of the face, or where a neighbour has filled the site, none of which is sought here, and nor is any barrier.", "known_errors": ["Our check against measurements, mostly quoted ones, had only lone atoms in pure metals, with no halogen and only two on a lattice site. It added the interstitials' zero-point energies. For the deepest H's energy against the enthalpy of solution in the bulk, in 14 cases (H), rev-vdW-DF2 was off by a mean 0.11 eV (24% of their mean size), and by 21% in the changes between them, which met our mark. The first figure is 42% in RPBE, 52% in BEEF-vdW and 23% in r²SCAN+rVV10. For the face's state against the deepest, beside the enthalpy of segregation, in 15 cases (C, S, Si and H), rev-vdW-DF2 was off by a mean 0.29 eV (23% of their mean size), and by 56% in the changes between them, which missed our mark. The first figure is 25% in RPBE, 25% in BEEF-vdW and 30% in r²SCAN+rVV10. Those on a lattice site were off by 0.70 eV (50%) and 0.75 eV (79%), against measurements that we had marked beforehand as weak.", "In random samples, the differences between a case's states and tops moved by a mean 0.01 eV (1% of their mean size) and at most 0.10 eV, in 174 cases, with two more k-points each way in rev-vdW-DF2. Lone atoms' formation energies then moved by a mean 0.01 eV (1% of their mean size) and at most 0.14 eV, in 171 cases. The Bader charges' grid wasn't tested.", "Our DFT code, a second code with its own datasets, differed on the energies between states and tops by a mean 0.02 eV (1% of their mean size) and at most 0.14 eV, in 122 cases, and in r²SCAN+rVV10 by a mean 0.02 eV (1% of their mean size) and at most 0.15 eV, in 122 cases. It didn't repeat the formation energies.", "On lattice sites, a larger slab moved those differences in rev-vdW-DF2 by a mean 0.11 eV (13% of their mean size) and at most 0.53 eV, in 18 cases, and the formation energies by a mean 0.09 eV (5% of their mean size) and at most 0.59 eV, in 20 cases.", "Between the atoms, a larger slab moved those differences in rev-vdW-DF2 by a mean 0.08 eV (4% of their mean size) and at most 0.37 eV, in 9 cases, and the formation energies by a mean 0.05 eV (4% of their mean size) and at most 0.20 eV, in 9 cases.", "With three times the starts, on the same potential, 1 of 119 states and 1 of 15 tops were new or over 0.05 eV lower."], "sites": [{"site_under_the_outermost_atoms_Å": 0.6, "sublattice": "A", "the_guest_lies": "beside or over the vacancy, rather than in it", "formation_energy_eV": {"rev-vdW-DF2": -0.24, "RPBE": -0.09, "BEEF-vdW": -0.44, "r²SCAN+rVV10": -0.12, "range": "0.35 eV, 157% of their mean size", "signs": "agree"}, "energy_over_that_at_3.7_Å_eV": {"rev-vdW-DF2": -3.12, "RPBE": -3.1, "BEEF-vdW": -3.31, "r²SCAN+rVV10": -3.01, "range": "0.30 eV, 10% of their mean size", "signs": "agree"}, "in_rev-vdW-DF2": {"move_off_the_site_Å": 1.09, "height_over_the_clean_face's_outermost_atoms_Å": 0.31, "nearest_neighbours_Å": {"N": [1.97], "Ta": [2.81]}, "bader_charge_e": 0.48, "largest_move_of_a_film_atom_Å": 0.19, "it_and_its_neighbours_Å": "Ga 0.00 0.00 0.31; N -0.48 1.89 0.05; Ta 2.26 -0.57 -1.26"}}, {"site_under_the_outermost_atoms_Å": 0.9, "sublattice": "B", "the_guest_lies": "in the site", "formation_energy_eV": {"rev-vdW-DF2": 0.88, "RPBE": 1.13, "BEEF-vdW": 0.91, "r²SCAN+rVV10": 0.93, "range": "0.25 eV, 26% of their mean size", "signs": "agree"}, "energy_over_that_at_3.3_Å_eV": {"rev-vdW-DF2": -1.02, "RPBE": -1.01, "BEEF-vdW": -1.07, "r²SCAN+rVV10": -1.05, "range": "0.06 eV, 6% of their mean size", "signs": "agree"}, "in_rev-vdW-DF2": {"move_off_the_site_Å": 0.22, "height_over_the_clean_face's_outermost_atoms_Å": -1.0, "nearest_neighbours_Å": {"N": [2.0, 2.01, 2.13], "Ta": [2.72]}, "bader_charge_e": 0.96, "largest_move_of_a_film_atom_Å": 0.12, "it_and_its_neighbours_Å": "Ga 0.00 0.00 -1.00; N -1.64 -0.46 0.05; N 1.83 -0.79 -0.75; N 0.14 2.01 -1.71; Ta -0.79 -1.07 -3.37"}}, {"site_under_the_outermost_atoms_Å": 3.3, "sublattice": "B", "the_guest_lies": "in the site", "formation_energy_eV": {"rev-vdW-DF2": 1.9, "RPBE": 2.14, "BEEF-vdW": 1.98, "r²SCAN+rVV10": 1.98, "range": "0.24 eV, 12% of their mean size", "signs": "agree"}, "in_rev-vdW-DF2": {"move_off_the_site_Å": 0.34, "height_over_the_clean_face's_outermost_atoms_Å": -3.05, "nearest_neighbours_Å": {"N": [1.99, 2.0, 2.03], "Ta": [2.65]}, "bader_charge_e": 0.99, "largest_move_of_a_film_atom_Å": 0.14, "it_and_its_neighbours_Å": "Ga 0.00 0.00 -3.05; N -0.14 1.59 -4.25; N 1.49 -1.30 -3.31; N -1.75 -0.82 -2.41; Ta 0.74 1.12 -0.77"}}, {"site_under_the_outermost_atoms_Å": 3.7, "sublattice": "A", "the_guest_lies": "in the site", "formation_energy_eV": {"rev-vdW-DF2": 2.89, "RPBE": 3.01, "BEEF-vdW": 2.86, "r²SCAN+rVV10": 2.88, "range": "0.15 eV, 5% of their mean size", "signs": "agree"}, "in_rev-vdW-DF2": {"move_off_the_site_Å": 0.05, "height_over_the_clean_face's_outermost_atoms_Å": -3.67, "nearest_neighbours_Å": {"N": [2.14, 2.14, 2.16, 2.18, 2.21, 2.21]}, "bader_charge_e": 1.48, "largest_move_of_a_film_atom_Å": 0.04, "it_and_its_neighbours_Å": "Ga 0.00 0.00 -3.67; N 0.74 1.97 -3.30; N -0.94 0.32 -1.78; N 1.67 -0.44 -2.37; N -1.86 -0.96 -4.29; N -0.16 0.68 -5.77; N 0.75 -1.75 -4.80"}}], "doubts": ["Some of these results are doubtful; see the notes after them."], "notes_on_the_results": {"doubts": ["The state at 0.9 Å isn't the lowest that was found. A structure with one of the film's atoms moved by over 1.5 Å lies 0.39 eV lower, in rev-vdW-DF2 on the structures' mesh, and such structures weren't sought for themselves."]}, "run_times": ["rev-vdW-DF2 single points on a crystal at several volumes in VASP, 2 runs (1 to 6 atoms): 398 to 472 s each on 16 vCPUs (AMD EPYC).", "RPBE single points on a crystal at several volumes in VASP, 2 runs (1 to 6 atoms): 25 to 100 s each on 16 vCPUs (AMD EPYC).", "BEEF-vdW single points on a crystal at several volumes in VASP, 2 runs (1 to 6 atoms): 386 to 478 s each on 16 vCPUs (AMD EPYC).", "r²SCAN+rVV10 single points on a crystal at several volumes in VASP, 2 runs (1 to 6 atoms): 97 to 345 s each on 16 vCPUs (AMD EPYC, Intel Xeon).", "a search with the learned potential PET-MAD, 5 runs (90 atoms): 82 to 131 s each on 16 vCPUs (AMD EPYC).", "rev-vdW-DF2 relaxation of a slab in VASP, with the learned potential PET-MAD choosing the steps, 8 runs (90 atoms): 543 to 2,983 s each on 16 vCPUs (AMD EPYC, Intel Xeon).", "rev-vdW-DF2 single point on a slab in VASP, with Bader's charges by critic2, 5 runs (90 atoms): 949 to 1,184 s each on 16 vCPUs (AMD EPYC, Intel Xeon).", "RPBE, BEEF-vdW and r²SCAN+rVV10 single points on a slab in VASP, 5 runs (90 atoms): 5,491 to 10,208 s each on 16 vCPUs (AMD EPYC, Intel Xeon).", "rev-vdW-DF2 test for spin in VASP, 5 runs (90 atoms): 1,185 to 7,631 s each on 16 vCPUs (AMD EPYC, Intel Xeon).", "rev-vdW-DF2 relaxation of a molecule, and its single points in four functionals, in VASP, 2 runs (2 to 4 atoms): 132 to 321 s each on 16 vCPUs (AMD EPYC)."]}